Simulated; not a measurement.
{"formula": "Cu3NiS4", "space_group": "I-42m", "property": "electric field gradients and quadrupole couplings", "method": {"name": "r²SCAN", "program": "our DFT code", "known_error": "In our tests on 74 crystals, none a known magnet or with a U, 83 quadrupole couplings lay typically 10% from the measured ones, but small ones can be far off, and in four salts with nearly degenerate d orbitals Fe's Mössbauer splittings were mostly 1.6 to 3 times too large."}, "notes": ["The gradients are for atoms at rest. Vzz is the tensor's principal value of largest size. A coupling is the size of eQVzz/h, for the isotope's tabulated quadrupole moment Q (Stone, IAEA, INDC(NDS)-0833, 2021). A site's number counts its element's sites in the structure's order.", "The gradient at Ni is less sure than the known error says. In our repeats of gradients over 0.3 × 10²¹ V/m² that passed our other checks, our DFT code's and VASP's sizes differed by over a quarter at 17 of 48 sites of Ni and 12 of 44 of Ir, against 4% of all others.", "The gradients are those of the magnetic state, whose order, uneven filling of the orbitals or slight distortion can give a site a gradient or an asymmetry that the structure's symmetry forbids. Where it makes a site's atoms differ, the largest is given. An NQR line leaves out the hyperfine field of that order, which would split it.", "The remaining notes are on the crystal's structure and ground state.", "Without a U, r²SCAN can turn an insulating sulfide or selenide with moments into a metal, as r²SCAN did GaV₄S₈ in our tests, though most such metals had no gap in HSE06 either.", "r²SCAN can give a metal moments that are too large, or that the real one lacks, and can choose the wrong order."], "caution": "Some of these results are doubtful; see the notes after them.", "values": {"sites": {"Cu1": {"Vzz_1e21_V_per_m2": 1.39, "asymmetry": 0.0, "Vzz_axis": "along c", "isotope": "63Cu", "quadrupole_coupling_size_MHz": 7.39, "highest_NQR_line_MHz": 3.7}, "Cu2": {"Vzz_1e21_V_per_m2": 0.03}, "Ni": {"Vzz_1e21_V_per_m2": -0.09, "asymmetry": 0.85, "isotope": "61Ni", "quadrupole_coupling_size_MHz": 0.336, "highest_NQR_line_MHz": 0.187}, "S": {"Vzz_1e21_V_per_m2": 2.22, "asymmetry": 0.15, "isotope": "33S", "quadrupole_coupling_size_MHz": 3.73, "highest_NQR_line_MHz": 1.87}}}, "structure": {"cell": {"a": 5.167, "c": 10.228}, "sites": [["Cu", "2a", 0, 0, 0], ["Cu", "4d", 0, 0.5, 0.25], ["Ni", "2b", 0, 0, 0.5], ["S", "8i", 0.2443, 0.2443, 0.3776]], "relaxed_in": "r²SCAN", "starting_structure": "a calculated one from the Alexandria database"}, "ground_state": {"method": "r²SCAN", "program": "our DFT code", "energy_above_hull_meV_per_atom": 21, "magnetic_order": "ferromagnetic", "kind_of_order_is_decided_in_this_method": false}, "notes_on_the_results": {"notes": ["By Löwdin's projections, Cu1's d orbitals hold 9.60 electrons, and dxy + dx²−y² − (dxz + dyz)/2 − dz² is −0.01, with z along the axis of Vzz; Cu2's d orbitals hold 9.60 electrons, and dxy + dx²−y² − (dxz + dyz)/2 − dz² is 0.00, with z along the axis of Vzz. These counts move charge from anions to cations, so they compare only between sites with like neighbours, and to about 0.03 electron. A positive imbalance makes Vzz more positive, but uneven p orbitals, which aren't counted, often outweigh it.", "At Ni and S, a coarser mesh of k-points may change the gradient by up to a quarter, or by 0.04 × 10²¹ V/m² where it is small.", "At Cu2 the asymmetry comes out as 0.48, with Vzz at right angles to c, and 63Cu's coupling and highest NQR line as 0.165 and 0.086 MHz. Only Vzz is given as a value, and it shows only that the gradient is near zero, since in a metal so small a one may be mostly the k-mesh's noise.", "Where the asymmetry is near 1, Vzz's sign and axis say little.", "The remaining notes are on the crystal's structure and ground state.", "The magnetic order is undecided, since the lowest states are too close to rank with confidence."]}, "run_times": {"this_property": ["Our DFT code, r²SCAN single point with electric field gradients, 2 runs (8 atoms, spin-polarised): 1.8 min (12×12×12 k-mesh) and 3.5 min (3,200 k-points) on 16 vCPUs (AMD EPYC).", "Our DFT code, r²SCAN single point (8 atoms, 768 k-points, spin-polarised): 45 s on 16 vCPUs (AMD EPYC).", "Together these used 97 vCPU-minutes."]}}